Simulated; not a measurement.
{"material": "amorphous Mo₅₁Y₂₀Zr₁₇Al₁₂", "nominal_atomic_percent": {"Al": 12.0, "Mo": 51.0, "Y": 20.0, "Zr": 17.0}, "how_its_cells_were_made": "The learned potential PET-MAD-S 1.6 cooled 6 melts of about 100 atoms (starting temperature 2400 to 2700 K) at 26 to 30 K/ps, with its pressure corrected to DFT's, to 45% of their starting temperature, and then to 300 K in a few ps. VASP, in r²SCAN at one k-point, without spin, then relaxed each glass's atoms and volume at 0 K. So fast a quench leaves more disorder than a real glass has, and the composition may really crystallise or unmix.", "cell": "Number 5 of 6. One cell's values scatter about the glass's.", "atoms_in_the_cell": {"Al": 12, "Mo": 51, "Y": 20, "Zr": 17}, "structure": {"method": "A learned potential's quench, relaxed in r²SCAN by VASP.", "cubic_cell_side_angstrom": 12.622, "positions_angstrom": {"Al": [[9.26, 6.65, 8.91], [6.55, 7.48, 3.37], [4.79, 7.37, 1.27], [4.9, 0.53, 8.23], [1.48, 6.97, 9.38], [0.39, 2.03, 6.64], [11.75, 5.35, 2.67], [7.51, 11.64, 1.64], [2.62, 9.02, 0.78], [2.86, 0.7, 5.74], [11.6, 10.86, 4.2], [6.27, 2.67, 11.68]], "Mo": [[0.15, 11.8, 1.56], [5.37, 4.94, 10.51], [3.08, 2.62, 7.9], [0.48, 11.88, 6.34], [5.37, 7.41, 5.98], [11.35, 7.27, 0.6], [2.51, 11.53, 12.21], [7.68, 4.54, 7.01], [0.74, 12.57, 10.69], [1.25, 6.49, 4.06], [0.53, 4.74, 0.42], [11.48, 2.91, 4.28], [10.72, 11.16, 10.49], [7.27, 0.78, 9.91], [2.04, 0.24, 8.35], [0.15, 10.15, 12.22], [9.09, 6.87, 11.94], [4.99, 10.17, 1.53], [1.98, 6.53, 1.76], [7.34, 4.86, 4.43], [3.55, 11.31, 9.76], [10.14, 4.8, 0.41], [11.3, 0.28, 12.4], [4.83, 9.34, 11.76], [6.55, 6.29, 8.59], [9.35, 3.62, 2.57], [6.33, 6.98, 11.46], [0.98, 4.75, 7.85], [11.64, 2.56, 1.65], [11.68, 3.06, 11.79], [0.78, 7.49, 12.0], [1.46, 3.74, 2.84], [7.99, 2.06, 7.77], [6.14, 9.5, 5.16], [12.45, 4.88, 5.36], [11.82, 0.03, 8.34], [2.72, 11.55, 2.05], [5.81, 3.15, 8.76], [3.16, 2.07, 3.12], [3.36, 4.98, 8.93], [5.0, 5.17, 6.89], [6.87, 9.42, 7.61], [11.19, 7.76, 4.28], [0.58, 8.99, 5.34], [8.8, 11.78, 8.75], [8.56, 11.83, 11.66], [1.78, 4.52, 10.91], [6.0, 10.9, 9.44], [9.79, 5.12, 4.72], [1.69, 10.96, 4.28], [2.47, 9.24, 10.72]], "Y": [[7.08, 5.13, 0.98], [0.81, 9.96, 8.54], [3.47, 8.65, 3.74], [5.07, 12.0, 3.83], [3.55, 1.83, 10.59], [9.94, 0.36, 2.79], [5.44, 12.4, 12.34], [8.68, 9.96, 3.86], [5.41, 2.42, 5.74], [3.78, 4.03, 0.67], [11.81, 7.06, 7.18], [10.61, 3.77, 7.49], [8.34, 7.37, 6.02], [10.33, 10.03, 7.1], [4.31, 5.27, 3.72], [7.19, 12.11, 6.39], [3.78, 10.42, 6.82], [8.42, 4.18, 10.29], [8.09, 9.11, 10.2], [6.38, 2.14, 2.39]], "Zr": [[0.23, 8.91, 2.35], [0.55, 2.55, 9.53], [2.57, 6.81, 6.54], [7.29, 8.85, 0.78], [1.52, 1.62, 0.58], [9.33, 6.91, 2.52], [11.66, 5.47, 10.38], [10.13, 10.05, 0.72], [2.4, 3.67, 5.51], [3.36, 6.65, 11.61], [11.23, 8.38, 10.44], [10.39, 0.62, 6.21], [8.83, 1.92, 0.18], [8.47, 2.4, 4.96], [4.57, 8.0, 9.07], [0.66, 0.9, 3.8], [10.11, 1.43, 9.95]]}}, "density": {"method": "The volume that VASP's r²SCAN gave after the learned potential's quench.", "known_error": "Against 31 measured amorphous metals it was 3% high on average, and its root-mean-square error in a change was 9%.", "g_per_cm3": 7.06}, "resistivity": {"method": "Calculated by the Kubo–Greenwood formula, in r²SCAN without spin, by our plane-wave PAW DFT code, at 500 eV on a shifted 3×3×3 mesh. The formula's delta function is broadened to a half-width of 0.1 eV at 1/e of its height. The conductivity is averaged over the axes. The structure is VASP's relaxed one, with no thermal motion, so the temperature enters only by the Fermi function. Spin–orbit coupling, localisation beyond the cell, and a real sample's impurities, voids and surfaces are left out.", "known_error": "It narrowly missed our bar on 93 measured amorphous metals with under 40% of Mn, Fe and Co. It was about 10% low on average, and the root-mean-square error of the logarithm was 26% (32% among films), against 53% for one constant. By a split made afterwards, the 71 that are based on transition metals give 21% against 28%, with 83% of clearly different pairs in the right order, where our bar is 85%. All ten that measure over 300 µΩ cm came out at 0.4 to 0.7 of that. Only one of the 93 held nitrogen, and none was a boride or phosphide of an early transition metal.", "cautions": ["Some of these results are doubtful; see the notes after them."], "at_300_k_microohm_cm": 170.0, "at_other_broadenings_microohm_cm": {"0.05 eV": 175.0, "0.2 eV": 160.0, "0.4 eV": 148.0}, "notes_on_the_results": {"cautions": ["In this cell, the program found no broadening at which the conductivity is level at 300 K.", "Among the checked alloys that were calculated at 100 to 200 µΩ cm, one constant did as well as this method (22%), so a small difference from another such alloy may not be real."]}}, "density_of_states": {"method": "Our sums over the same levels, in r²SCAN without spin, by our plane-wave PAW DFT code, each broadened by exp(−x²/s²) with s = 0.15 eV, and counting both spins.", "known_error": "It wasn't checked against measurements. A measured Sommerfeld coefficient is larger than the bare one, by the electrons' coupling to vibrations and spins.", "at_the_fermi_level_per_ev_and_atom": 0.84}, "run_times": ["r²SCAN ground state and Kubo–Greenwood sums in our DFT code (100 atoms): 304 s on 16 vCPUs (AMD EPYC)."]}